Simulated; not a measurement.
{"material": "amorphous SiO₂/largely crystalline HfO₂ with an oxide layer of 75% Zr and 25% La", "family": "dipole layers between amorphous silica and largely crystalline hafnia", "design": {"dopant": "La", "codopant": "Zr", "share": 75}, "added_cations_1e14_per_cm2": {"La": 1.81, "Zr": 5.44}, "method": "Learned potentials made this structure. NEP89 quenched the two films, and PET-MAD relaxed them, and then, with every mass set to 25 u, melted the middle of the stack at 5000 K, held it at 3200 K for 4.5 ps, cooled it to 1400 K in 9 ps and then to 100 K, and relaxed it. r²SCAN at 500 eV (PAW, Γ point, dipole correction) then relaxed it for up to 12 steps, towards 0.12 eV/Å. Atoms tagged 0 stayed where the potentials put them, and those tagged 2 moved as one body. The undoped stacks' and crystalline oxides' values were calculated beforehand in the DFT code, with the same PAW files. A threshold shift is the vacuum step of a blank, which is the same stack with a layer of HfO₂, less this stack's.", "check_against_measurements": "This method missed its check: for six elements, differences between mean shifts were 0.32 V off, where 0.25 was allowed and predicting no change gives 0.44. That supports a large change's direction, and not its size. The other quantities are unchecked. No measured shift was compared for Zr.", "limits": "There is no silicon channel, gate metal or fixed charge, and the layer was put at the interface by hand. The potentials have no explicit long-range electrostatics. PET-MAD's energies favour large dipoles more than r²SCAN's do, so it probably exaggerates differences between layers. The slab's free faces can set its gap. The melt's height is fixed by an assumed volume for each oxide, which the added thickness mostly repeats.", "note": "This is one small glass. Its step scatters from glass to glass by 0.6 to 1.2 V, depending on the layer, so only the mean of many is a prediction. A state's shares are as the DFT code divides it among the atoms, and another division would give other shares.", "zero_of_the_shifts": "The blank only adds HfO₂ to HfO₂, which should shift nothing, yet its vacuum step lies 0.26 ± 0.05 V from that of the stack with no layer, for an unknown cause. So the zero of these shifts is unsure by about that much, and those from the blank were mostly more negative than the measured ones. This layer's mean shift is negative from the blank and positive from the stack with no layer, so the calculation doesn't show which way it moves a threshold.", "threshold_shift_of_all_cells_V": {"mean": -0.254, "standard_error": 0.067, "cells": 128, "mean_from_the_stack_with_no_layer": 0.01}, "r2SCAN": {"vacuum_step_hafnia_less_silica_eV": -1.252, "slab_gap_eV": 4.142, "highest_filled_state_shares": {"Si": 0.0, "O": 0.95, "Hf": 0.04, "Zr": 0.01, "La": 0.0}, "lowest_empty_state_shares": {"Si": 0.0, "O": 0.39, "Hf": 0.61, "Zr": 0.0, "La": 0.0}, "threshold_shift_V": -0.581, "largest_force_left_eV_per_angstrom": 0.071, "dopants": {"La": {"effective_coordination_number": 5.32, "oxygen_bond_angstrom": 2.399, "share_of_its_oxygens_on_Si": 0.3, "share_of_its_oxygens_on_Hf": 0.5}, "Zr": {"effective_coordination_number": 5.25, "oxygen_bond_angstrom": 2.075, "share_of_its_oxygens_on_Si": 0.48, "share_of_its_oxygens_on_Hf": 0.44}}, "Si_O_Si_bridges": 40, "oxygens_on_one_Si": 15, "O_O_bonds": 0}, "structure_from_the_learned_potentials": {"cell_angstrom": [10.5, 10.5, 30.0], "elements": "Si O O O O Si O Si O O O O O O O O Si O O O O Si Si O Si Si Si Si O O O O O O O O O Si O O O Si Si O O O Si O Si Si Si Si O O Si O O O O O O O Si Si O O Si Si O Si O O Hf O O O Hf O O Hf O Hf Hf Hf O O O Hf Hf Hf O O O O O O O O O O O Hf O Hf Hf O O O Hf Hf O Hf O Hf O O O O O Hf Hf O O O O O Hf O O O O Hf Hf O Hf O O O O O O O Hf Hf O Zr O O O O O O Zr O O La La Zr Zr Zr O O O O O Zr O", "tags": "11111001100110100000000001110111011111111100100110011011011010110000000121211111112121121212121212212222112111111121222221222111221221112222122211111111111111111111111", "positions_angstrom": [[9.844, 8.846, 11.89], [5.837, 3.991, 11.675], [4.779, 9.717, 15.365], [1.545, 5.792, 9.979], [3.824, 0.096, 10.398], [8.188, 0.898, 7.07], [1.486, 5.811, 5.421], [3.74, 0.459, 11.967], [0.643, 8.097, 11.166], [5.612, 6.841, 7.417], [10.018, 4.666, 8.68], [8.375, 4.637, 11.417], [6.907, 10.192, 17.123], [2.063, 1.444, 8.041], [6.548, 8.379, 13.868], [3.98, 1.221, 6.092], [5.26, 0.381, 6.663], [0.76, 6.857, 7.736], [5.217, 0.581, 8.264], [10.128, 4.132, 6.174], [8.543, 2.496, 7.396], [6.962, 6.324, 8.216], [1.515, 7.2, 6.33], [6.756, 0.891, 6.258], [4.861, 9.972, 9.372], [1.321, 6.631, 11.331], [0.844, 0.874, 12.926], [7.602, 5.84, 15.827], [9.312, 0.175, 6.096], [6.407, 2.263, 16.469], [6.477, 6.522, 11.899], [2.826, 6.778, 11.934], [3.102, 7.544, 6.544], [8.756, 9.075, 10.693], [6.691, 0.452, 14.009], [4.629, 9.874, 12.772], [6.257, 9.459, 10.022], [5.08, 3.042, 15.778], [10.21, 10.258, 12.589], [0.387, 1.014, 10.3], [6.576, 5.482, 9.557], [4.796, 3.357, 12.727], [1.259, 4.335, 6.134], [4.125, 8.691, 8.679], [0.442, 5.713, 12.346], [7.865, 5.227, 7.35], [2.407, 1.551, 6.411], [7.106, 5.818, 14.289], [6.205, 6.867, 13.438], [0.943, 5.465, 8.557], [9.067, 4.085, 7.429], [7.752, 9.16, 9.435], [9.113, 6.484, 15.872], [0.387, 9.993, 7.96], [5.674, 9.748, 14.004], [3.571, 6.803, 17.391], [1.448, 0.438, 5.715], [9.236, 2.383, 16.612], [4.987, 4.554, 16.243], [7.754, 7.709, 8.649], [2.22, 0.264, 12.348], [8.077, 10.421, 8.415], [6.879, 5.127, 11.122], [3.282, 5.965, 13.264], [0.643, 8.482, 5.777], [5.111, 9.277, 6.338], [0.287, 9.986, 6.337], [4.492, 8.036, 7.222], [2.027, 2.975, 5.677], [0.948, 0.635, 8.961], [1.867, 4.512, 7.637], [2.161, 6.281, 14.38], [8.358, 9.906, 23.041], [5.431, 3.025, 14.189], [4.477, 9.899, 24.527], [0.483, 2.386, 12.466], [9.763, 1.048, 20.448], [3.744, 2.928, 20.816], [8.442, 9.968, 20.942], [2.059, 6.209, 18.9], [6.684, 6.84, 16.712], [4.385, 8.273, 20.304], [0.523, 1.144, 24.138], [1.89, 10.1, 18.978], [7.243, 1.157, 22.757], [8.551, 6.343, 20.964], [1.018, 1.562, 19.625], [5.775, 1.152, 24.151], [5.243, 5.852, 17.702], [3.115, 6.39, 23.046], [3.204, 10.022, 20.88], [1.668, 9.892, 24.565], [6.159, 4.202, 19.028], [4.477, 6.393, 24.528], [3.32, 6.296, 20.902], [1.67, 6.389, 24.565], [5.004, 9.337, 18.62], [6.923, 6.405, 24.579], [1.672, 2.89, 24.564], [0.3, 6.688, 19.844], [4.527, 4.649, 22.563], [0.526, 8.142, 24.142], [4.524, 1.147, 22.566], [0.524, 4.642, 24.141], [2.276, 2.942, 18.824], [0.266, 10.11, 17.645], [4.48, 2.901, 24.52], [3.557, 4.647, 18.78], [7.525, 2.907, 18.179], [9.54, 8.132, 20.415], [3.932, 2.075, 16.326], [4.613, 0.991, 20.484], [10.266, 4.584, 14.639], [9.805, 4.792, 20.407], [9.77, 1.156, 22.554], [5.98, 1.436, 19.042], [9.775, 8.151, 22.558], [4.528, 8.142, 22.569], [9.728, 9.906, 24.512], [5.774, 4.652, 24.153], [8.361, 6.405, 23.046], [3.388, 1.172, 18.848], [7.246, 8.153, 22.761], [6.923, 2.903, 24.573], [6.92, 9.903, 24.57], [5.456, 6.618, 19.657], [4.72, 4.783, 20.466], [5.807, 9.824, 20.828], [1.997, 1.142, 22.75], [9.729, 6.4, 24.52], [8.916, 2.933, 20.936], [8.359, 2.906, 23.042], [3.113, 9.893, 23.048], [8.358, 8.479, 18.833], [7.068, 10.051, 19.169], [1.218, 4.327, 19.843], [9.772, 4.654, 22.557], [2.001, 8.14, 22.756], [7.245, 4.659, 22.762], [1.997, 4.641, 22.751], [8.462, 1.181, 18.93], [9.731, 2.902, 24.514], [5.776, 8.149, 24.155], [3.113, 2.894, 23.043], [0.363, 9.679, 20.309], [7.895, 1.611, 15.042], [9.408, 7.836, 13.084], [4.624, 6.703, 13.847], [8.427, 2.81, 13.655], [3.576, 4.41, 12.969], [9.112, 4.212, 18.619], [9.277, 0.21, 15.35], [0.391, 1.091, 16.306], [1.188, 2.916, 17.14], [2.55, 8.193, 19.256], [8.884, 8.821, 16.553], [2.87, 8.226, 15.704], [0.074, 6.691, 14.298], [4.794, 0.328, 17.147], [10.113, 4.369, 16.697], [4.229, 1.978, 12.145], [1.168, 0.976, 14.524], [0.596, 8.231, 15.399], [0.952, 5.704, 17.33], [2.788, 10.084, 17.075], [9.764, 3.879, 12.712], [7.827, 4.406, 16.496]]}, "structure_after_r2SCAN": {"cell_angstrom": [10.5, 10.5, 30.0], "elements": "Si O O O O Si O Si O O O O O O O O Si O O O O Si Si O Si Si Si Si O O O O O O O O O Si O O O Si Si O O O Si O Si Si Si Si O O Si O O O O O O O Si Si O O Si Si O Si O O Hf O O O Hf O O Hf O Hf Hf Hf O O O Hf Hf Hf O O O O O O O O O O O Hf O Hf Hf O O O Hf Hf O Hf O Hf O O O O O Hf Hf O O O O O Hf O O O O Hf Hf O Hf O O O O O O O Hf Hf O Zr O O O O O O Zr O O La La Zr Zr Zr O O O O O Zr O", "tags": "11111001100110100000000001110111011111111100100110011011011010110000000121211111112121121212121212212222112111111121222221222111221221112222122211111111111111111111111", "positions_angstrom": [[9.814, 8.922, 11.877], [5.732, 4.219, 11.756], [4.707, 9.933, 15.446], [1.483, 5.809, 10.004], [3.878, 0.163, 10.428], [8.188, 0.898, 7.07], [1.486, 5.811, 5.421], [3.711, 0.639, 11.967], [0.596, 8.15, 11.157], [5.612, 6.841, 7.417], [10.018, 4.666, 8.68], [8.301, 4.795, 11.491], [6.788, 10.598, 17.208], [2.063, 1.444, 8.041], [6.468, 8.604, 13.888], [3.98, 1.221, 6.092], [5.26, 0.381, 6.663], [0.76, 6.857, 7.736], [5.217, 0.581, 8.264], [10.128, 4.132, 6.174], [8.543, 2.496, 7.396], [6.962, 6.324, 8.216], [1.515, 7.2, 6.33], [6.756, 0.891, 6.258], [4.861, 9.972, 9.372], [1.262, 6.682, 11.34], [0.776, 0.985, 12.968], [7.445, 6.153, 15.89], [9.312, 0.175, 6.096], [6.222, 2.619, 16.612], [6.444, 6.727, 11.907], [2.768, 6.864, 11.921], [3.102, 7.544, 6.544], [8.742, 9.145, 10.68], [6.59, 0.692, 14.108], [4.538, 10.071, 12.856], [6.25, 9.447, 10.013], [4.913, 3.346, 15.84], [10.213, 10.31, 12.601], [0.382, 1.043, 10.288], [6.555, 5.54, 9.583], [4.707, 3.555, 12.799], [1.259, 4.335, 6.134], [4.125, 8.691, 8.679], [0.394, 5.818, 12.409], [7.865, 5.227, 7.35], [2.407, 1.551, 6.411], [6.992, 6.052, 14.343], [6.129, 7.09, 13.44], [0.943, 5.465, 8.557], [9.067, 4.085, 7.429], [7.743, 9.165, 9.424], [8.959, 6.778, 15.932], [0.387, 9.993, 7.96], [5.592, 9.969, 14.078], [3.385, 7.197, 17.434], [1.448, 0.438, 5.715], [9.092, 2.73, 16.666], [4.752, 4.847, 16.335], [7.754, 7.709, 8.649], [2.174, 0.504, 12.314], [8.077, 10.421, 8.415], [6.812, 5.297, 11.176], [3.198, 6.155, 13.312], [0.643, 8.482, 5.777], [5.111, 9.277, 6.338], [0.287, 9.986, 6.337], [4.492, 8.036, 7.222], [2.027, 2.975, 5.677], [0.948, 0.635, 8.961], [1.867, 4.512, 7.637], [2.073, 6.557, 14.404], [8.213, 10.349, 23.144], [5.366, 3.29, 14.271], [4.332, 10.342, 24.631], [0.306, 2.48, 12.549], [9.616, 1.476, 20.548], [3.569, 3.353, 20.915], [8.295, 10.402, 21.045], [1.889, 6.625, 18.976], [6.494, 7.164, 16.726], [4.247, 8.692, 20.403], [0.378, 1.588, 24.242], [1.772, 10.505, 19.064], [7.098, 1.6, 22.861], [8.394, 6.779, 21.069], [0.897, 1.97, 19.787], [5.629, 1.595, 24.255], [5.035, 6.214, 17.75], [2.97, 6.833, 23.15], [3.052, 10.457, 20.97], [1.523, 10.335, 24.669], [5.982, 4.618, 19.125], [4.332, 6.837, 24.632], [3.175, 6.727, 21.014], [1.524, 6.832, 24.669], [4.892, 9.763, 18.74], [6.777, 6.849, 24.683], [1.527, 3.334, 24.668], [0.126, 7.118, 19.905], [4.382, 5.092, 22.667], [0.38, 8.586, 24.246], [4.378, 1.59, 22.67], [0.379, 5.085, 24.245], [2.098, 3.349, 18.956], [0.178, 10.54, 17.68], [4.335, 3.344, 24.624], [3.381, 5.061, 18.877], [7.334, 3.307, 18.31], [9.388, 8.56, 20.511], [3.778, 2.305, 16.258], [4.456, 1.42, 20.576], [10.141, 4.823, 14.735], [9.636, 5.224, 20.499], [9.625, 1.6, 22.658], [5.88, 1.876, 19.211], [9.629, 8.594, 22.662], [4.382, 8.585, 22.672], [9.582, 10.349, 24.616], [5.629, 5.095, 24.257], [8.215, 6.848, 23.15], [3.257, 1.599, 18.894], [7.1, 8.597, 22.865], [6.778, 3.346, 24.677], [6.775, 10.346, 24.674], [5.258, 7.034, 19.69], [4.546, 5.217, 20.56], [5.66, 10.254, 20.937], [1.851, 1.585, 22.854], [9.583, 6.843, 24.623], [8.743, 3.365, 21.044], [8.213, 3.349, 23.146], [2.968, 10.336, 23.152], [8.235, 8.913, 18.914], [6.938, 10.486, 19.267], [1.051, 4.761, 19.966], [9.627, 5.097, 22.661], [1.856, 8.584, 22.86], [7.1, 5.102, 22.866], [1.852, 5.085, 22.855], [8.35, 1.598, 19.019], [9.586, 3.345, 24.618], [5.631, 8.592, 24.259], [2.968, 3.337, 23.147], [0.202, 10.096, 20.347], [7.699, 1.92, 15.182], [9.323, 7.928, 13.064], [4.549, 6.913, 13.825], [8.286, 3.078, 13.787], [3.46, 4.573, 13.085], [8.956, 4.592, 18.725], [9.138, 0.547, 15.416], [0.26, 1.452, 16.309], [1.039, 3.25, 17.257], [2.412, 8.599, 19.37], [8.771, 9.143, 16.625], [2.683, 8.592, 15.692], [-0.031, 6.887, 14.348], [4.652, 0.631, 17.179], [9.942, 4.696, 16.811], [4.215, 2.157, 12.178], [1.124, 1.04, 14.57], [0.421, 8.476, 15.425], [0.784, 6.049, 17.43], [2.717, 10.349, 17.183], [9.66, 4.042, 12.802], [7.643, 4.744, 16.618]]}, "run_times": ["melt and quench of 2 cells with the learned potential PET-MAD, 64 runs (167 atoms): 2,457 to 5,868 s each on 4 vCPUs (AMD EPYC, Intel Xeon).", "r²SCAN relaxation, 128 runs (167 atoms): 83 to 925 s each on 16 vCPUs (AMD EPYC, Intel Xeon).", "HSE06 single point, 4 runs (167 atoms): 431 to 597 s each on 16 vCPUs (AMD EPYC)."]}